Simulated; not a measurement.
{"material": "amorphous SiO₂/largely crystalline HfO₂ with an oxide layer of 75% Rb and 25% Ge", "family": "dipole layers between amorphous silica and largely crystalline hafnia", "design": {"dopant": "Rb", "codopant": "Ge", "share": 25}, "added_cations_1e14_per_cm2": {"Ge": 1.81, "Rb": 5.44}, "method": "Learned potentials made this structure. NEP89 quenched the two films, and PET-MAD relaxed them, and then, with every mass set to 25 u, melted the middle of the stack at 5000 K, held it at 3200 K for 4.5 ps, cooled it to 1400 K in 9 ps and then to 100 K, and relaxed it. r²SCAN at 500 eV (PAW, Γ point, dipole correction) then relaxed it for up to 12 steps, towards 0.12 eV/Å. Atoms tagged 0 stayed where the potentials put them, and those tagged 2 moved as one body. The undoped stacks' and crystalline oxides' values were calculated beforehand in the DFT code, with the same PAW files. A threshold shift is the vacuum step of a blank, which is the same stack with a layer of HfO₂, less this stack's.", "check_against_measurements": "This method missed its check: for six elements, differences between mean shifts were 0.32 V off, where 0.25 was allowed and predicting no change gives 0.44. That supports a large change's direction, and not its size. The other quantities are unchecked. No measured shift was compared for Ge. No measured shift was compared for Rb.", "limits": "There is no silicon channel, gate metal or fixed charge, and the layer was put at the interface by hand. The potentials have no explicit long-range electrostatics. PET-MAD's energies favour large dipoles more than r²SCAN's do, so it probably exaggerates differences between layers. The slab's free faces can set its gap. The melt's height is fixed by an assumed volume for each oxide, which the added thickness mostly repeats.", "note": "This is one small glass. Its step scatters from glass to glass by 0.6 to 1.2 V, depending on the layer, so only the mean of many is a prediction. A state's shares are as the DFT code divides it among the atoms, and another division would give other shares.", "zero_of_the_shifts": "The blank only adds HfO₂ to HfO₂, which should shift nothing, yet its vacuum step lies 0.26 ± 0.05 V from that of the stack with no layer, for an unknown cause. So the zero of these shifts is unsure by about that much, and those from the blank were mostly more negative than the measured ones.", "threshold_shift_of_all_cells_V": {"mean": -1.638, "standard_error": 0.102, "cells": 123, "mean_from_the_stack_with_no_layer": -1.373}, "r2SCAN": {"vacuum_step_hafnia_less_silica_eV": 1.04, "slab_gap_eV": 2.799, "highest_filled_state_shares": {"Si": 0.0, "O": 0.95, "Hf": 0.04, "Rb": 0.0, "Ge": 0.0}, "lowest_empty_state_shares": {"Si": 0.23, "O": 0.65, "Hf": 0.01, "Rb": 0.11, "Ge": 0.01}, "threshold_shift_V": -2.819, "largest_force_left_eV_per_angstrom": 0.112, "dopants": {"Ge": {"effective_coordination_number": 3.92, "oxygen_bond_angstrom": 1.751, "share_of_its_oxygens_on_Si": 0.25, "share_of_its_oxygens_on_Hf": 0.62}, "Rb": {"effective_coordination_number": 5.57, "oxygen_bond_angstrom": 2.891, "share_of_its_oxygens_on_Si": 0.45, "share_of_its_oxygens_on_Hf": 0.61}}, "Si_O_Si_bridges": 44, "oxygens_on_one_Si": 8, "O_O_bonds": 0}, "structure_from_the_learned_potentials": {"cell_angstrom": [10.5, 10.5, 29.0], "elements": "Si O O Si O O O O O O O O O O Si O O O O Si O Si O Si O O O Si O O Si O Si Si O O O O O Si O O Si Si Si Si Si O O O O O O Si Si O O O Si Si Si Si O O O O O O Si Si O O O O O Hf O O Hf Hf O O O Hf Hf O Hf O Hf O O Hf O O O O O O O O O O Hf Hf O Hf O Hf Hf Hf O O Hf O O O O O O O O Hf O O O O O O Hf O O Hf O Hf Hf O Hf O Hf Hf Hf O O O Rb Rb O Rb O Rb O O Rb O Ge Rb O Ge O", "tags": "011000001100101101111111010100100110011011101011111001101100001100000110122221121212221222111222221221211121111121112211121121211222111122212122111111111111111", "positions_angstrom": [[5.218, 5.362, 7.771], [2.174, 6.313, 10.363], [8.508, 3.85, 9.192], [4.324, 3.213, 5.882], [1.137, 1.319, 5.698], [6.629, 0.207, 5.9], [0.399, 10.289, 7.852], [4.559, 6.758, 7.212], [1.866, 1.805, 10.002], [2.952, 1.641, 12.376], [2.836, 3.386, 5.24], [2.194, 7.564, 6.428], [0.891, 8.435, 9.763], [7.838, 1.337, 8.017], [1.946, 3.216, 9.163], [9.988, 6.178, 9.928], [4.456, 1.588, 6.011], [8.839, 9.021, 9.259], [5.358, 8.489, 9.782], [10.466, 9.456, 15.562], [5.806, 5.762, 9.219], [4.453, 9.721, 9.196], [3.696, 10.45, 10.448], [7.63, 1.111, 11.253], [0.028, 6.51, 5.279], [10.364, 9.5, 13.905], [10.154, 7.907, 7.433], [0.781, 7.025, 10.568], [5.563, 3.87, 5.006], [4.366, 4.037, 7.304], [2.428, 0.767, 11.115], [4.326, 9.26, 6.059], [7.028, 4.199, 5.708], [9.77, 4.863, 8.905], [0.669, 7.596, 12.119], [3.38, 8.829, 8.424], [7.637, 2.713, 5.916], [7.048, 10.103, 10.982], [7.923, 1.392, 12.796], [1.472, 2.885, 5.976], [4.607, 6.309, 11.264], [9.193, 9.062, 11.778], [8.053, 8.853, 10.655], [0.607, 7.782, 6.11], [3.231, 5.258, 11.045], [0.201, 0.11, 6.23], [0.21, 9.174, 12.371], [7.208, 7.424, 10.923], [9.714, 8.14, 16.177], [1.48, 8.974, 15.764], [3.395, 2.36, 15.037], [1.792, 2.91, 7.568], [9.182, 0.542, 5.919], [5.719, 6.98, 10.27], [8.061, 2.297, 9.312], [9.522, 5.233, 7.329], [6.752, 2.166, 10.334], [1.231, 10.272, 11.701], [10.381, 8.952, 8.665], [7.81, 1.194, 6.416], [5.103, 0.162, 6.452], [3.623, 8.076, 6.998], [0.549, 4.006, 9.41], [9.01, 1.437, 10.382], [5.194, 0.178, 8.06], [0.514, 9.245, 5.395], [6.644, 5.122, 7.003], [0.252, 3.848, 5.503], [9.777, 5.136, 5.742], [3.727, 1.373, 13.808], [3.183, 4.104, 9.794], [8.309, 4.967, 5.02], [0.15, 4.143, 20.227], [5.428, 8.375, 22.17], [5.429, 5.656, 21.985], [1.931, 6.911, 23.567], [1.93, 5.657, 21.985], [7.111, 9.782, 20.415], [10.337, 7.378, 17.926], [5.426, 1.655, 23.558], [8.879, 8.458, 18.905], [3.676, 0.362, 23.923], [5.636, 8.829, 18.489], [7.177, 9.493, 22.455], [0.178, 4.248, 22.473], [1.925, 3.13, 22.176], [6.29, 9.349, 16.528], [7.175, 2.803, 23.993], [8.925, 1.656, 23.561], [8.928, 3.134, 22.18], [2.061, 3.272, 17.574], [1.903, 3.435, 19.653], [9.2, 1.698, 19.112], [7.177, 8.057, 23.989], [1.921, 0.407, 21.972], [8.932, 5.662, 21.991], [8.925, 0.408, 21.972], [1.93, 8.378, 22.169], [0.156, 9.78, 20.372], [0.176, 2.802, 23.994], [5.426, 0.405, 21.971], [7.134, 7.507, 16.71], [3.678, 4.245, 22.465], [3.259, 9.657, 16.044], [1.658, 1.601, 19.676], [5.592, 3.826, 19.116], [3.679, 8.059, 23.988], [1.917, 10.171, 19.492], [8.553, 1.673, 17.089], [3.819, 2.088, 17.043], [3.733, 4.072, 20.177], [7.471, 0.122, 17.804], [5.429, 6.909, 23.568], [4.63, 8.311, 15.819], [3.682, 9.644, 20.287], [4.944, 0.464, 16.362], [7.175, 0.361, 23.928], [3.681, 5.614, 23.94], [7.002, 9.83, 14.634], [7.47, 2.077, 15.397], [9.753, 3.444, 17.288], [3.679, 9.494, 22.451], [7.222, 4.03, 20.365], [4.905, 1.737, 18.936], [7.179, 5.614, 23.945], [1.37, 8.427, 18.537], [8.929, 8.38, 22.177], [4.773, 3.766, 17.242], [8.849, 3.95, 19.232], [5.428, 3.13, 22.174], [0.186, 5.615, 23.948], [1.925, 1.655, 23.56], [0.75, 4.385, 15.044], [5.394, 10.466, 19.689], [7.147, 7.246, 18.619], [5.852, 5.79, 18.777], [0.18, 9.496, 22.453], [0.173, 0.361, 23.928], [8.931, 6.912, 23.574], [8.884, 10.362, 19.763], [7.178, 4.248, 22.47], [9.914, 0.331, 16.208], [3.676, 2.803, 23.989], [0.183, 8.058, 23.987], [6.925, 4.75, 15.905], [0.465, 3.192, 12.722], [2.839, 4.704, 12.437], [4.839, 8.728, 12.858], [7.326, 3.162, 18.008], [8.424, 7.271, 13.985], [0.948, 5.705, 17.631], [5.325, 1.367, 13.434], [3.287, 5.411, 14.988], [3.236, 10.379, 14.186], [0.735, 4.211, 16.71], [3.476, 6.875, 19.738], [8.775, 5.893, 18.541], [6.882, 1.014, 14.184], [2.728, 0.29, 17.669]]}, "structure_after_r2SCAN": {"cell_angstrom": [10.5, 10.5, 29.0], "elements": "Si O O Si O O O O O O O O O O Si O O O O Si O Si O Si O O O Si O O Si O Si Si O O O O O Si O O Si Si Si Si Si O O O O O O Si Si O O O Si Si Si Si O O O O O O Si Si O O O O O Hf O O Hf Hf O O O Hf Hf O Hf O Hf O O Hf O O O O O O O O O O Hf Hf O Hf O Hf Hf Hf O O Hf O O O O O O O O Hf O O O O O O Hf O O Hf O Hf Hf O Hf O Hf Hf Hf O O O Rb Rb O Rb O Rb O O Rb O Ge Rb O Ge O", "tags": "011000001100101101111111010100100110011011101011111001101100001100000110122221121212221222111222221221211121111121112211121121211222111122212122111111111111111", "positions_angstrom": [[5.218, 5.362, 7.771], [2.192, 6.288, 10.264], [8.515, 3.817, 9.18], [4.324, 3.213, 5.882], [1.137, 1.319, 5.698], [6.629, 0.207, 5.9], [0.399, 10.289, 7.852], [4.559, 6.758, 7.212], [1.909, 1.783, 10.034], [3.042, 1.538, 12.416], [2.836, 3.386, 5.24], [2.194, 7.564, 6.428], [0.909, 8.41, 9.727], [7.838, 1.337, 8.017], [1.95, 3.185, 9.182], [9.999, 6.158, 9.916], [4.456, 1.588, 6.011], [8.849, 9.01, 9.259], [5.394, 8.466, 9.734], [10.587, 9.293, 15.573], [5.816, 5.742, 9.209], [4.472, 9.702, 9.197], [3.729, 10.414, 10.448], [7.678, 1.064, 11.282], [0.028, 6.51, 5.279], [10.414, 9.39, 13.91], [10.154, 7.907, 7.433], [0.808, 6.999, 10.535], [5.563, 3.87, 5.006], [4.366, 4.037, 7.304], [2.472, 0.723, 11.144], [4.326, 9.26, 6.059], [7.028, 4.199, 5.708], [9.774, 4.838, 8.911], [0.741, 7.544, 12.084], [3.38, 8.829, 8.424], [7.637, 2.713, 5.916], [7.092, 10.06, 10.995], [8.0, 1.302, 12.818], [1.472, 2.885, 5.976], [4.593, 6.291, 11.224], [9.242, 8.973, 11.771], [8.085, 8.808, 10.67], [0.607, 7.782, 6.11], [3.219, 5.242, 11.015], [0.201, 0.11, 6.23], [0.258, 9.111, 12.38], [7.219, 7.388, 10.904], [9.828, 7.969, 16.161], [1.602, 8.781, 15.668], [3.464, 2.136, 15.076], [1.792, 2.91, 7.568], [9.182, 0.542, 5.919], [5.728, 6.962, 10.259], [8.076, 2.265, 9.335], [9.522, 5.233, 7.329], [6.789, 2.129, 10.373], [1.253, 10.233, 11.693], [10.381, 8.952, 8.665], [7.81, 1.194, 6.416], [5.103, 0.162, 6.452], [3.623, 8.076, 6.998], [0.548, 3.972, 9.398], [9.039, 1.391, 10.369], [5.194, 0.178, 8.06], [0.514, 9.245, 5.395], [6.644, 5.122, 7.003], [0.252, 3.848, 5.503], [9.777, 5.136, 5.742], [3.83, 1.179, 13.839], [3.2, 4.081, 9.766], [8.309, 4.967, 5.02], [0.183, 3.783, 20.272], [5.457, 7.936, 22.178], [5.458, 5.217, 21.994], [1.96, 6.472, 23.576], [1.959, 5.218, 21.994], [7.139, 9.346, 20.39], [10.366, 7.126, 17.921], [5.455, 1.216, 23.567], [8.953, 8.18, 18.907], [3.705, -0.077, 23.932], [5.66, 8.594, 18.432], [7.206, 9.054, 22.464], [0.207, 3.809, 22.482], [1.954, 2.691, 22.185], [6.415, 9.116, 16.532], [7.203, 2.364, 24.001], [8.954, 1.216, 23.57], [8.956, 2.695, 22.189], [2.147, 2.987, 17.631], [1.942, 3.108, 19.716], [9.22, 1.409, 19.173], [7.206, 7.618, 23.998], [1.95, -0.032, 21.981], [8.961, 5.223, 22.0], [8.953, -0.031, 21.981], [1.959, 7.938, 22.178], [0.196, 9.442, 20.379], [0.204, 2.363, 24.003], [5.455, -0.034, 21.98], [7.244, 7.284, 16.74], [3.706, 3.806, 22.474], [3.386, 9.411, 16.019], [1.726, 1.272, 19.66], [5.649, 3.546, 19.155], [3.708, 7.62, 23.996], [1.966, 9.848, 19.526], [8.636, 1.448, 17.157], [3.908, 1.8, 17.101], [3.79, 3.707, 20.191], [7.601, -0.168, 17.756], [5.458, 6.47, 23.577], [4.756, 8.075, 15.737], [3.719, 9.25, 20.297], [5.05, 0.233, 16.307], [7.203, -0.078, 23.937], [3.71, 5.175, 23.949], [7.129, 9.648, 14.612], [7.579, 1.896, 15.429], [9.864, 3.185, 17.364], [3.708, 9.055, 22.46], [7.257, 3.645, 20.39], [5.022, 1.423, 18.971], [7.208, 5.175, 23.954], [1.399, 8.178, 18.472], [8.958, 7.941, 22.186], [4.842, 3.485, 17.279], [8.898, 3.712, 19.285], [5.457, 2.69, 22.182], [0.215, 5.176, 23.957], [1.953, 1.216, 23.568], [0.845, 4.277, 15.176], [5.409, 10.134, 19.756], [7.186, 7.021, 18.663], [5.94, 5.524, 18.824], [0.208, 9.057, 22.462], [0.202, -0.078, 23.937], [8.96, 6.473, 23.582], [8.924, 10.065, 19.82], [7.206, 3.809, 22.479], [10.066, 0.17, 16.225], [3.704, 2.364, 23.998], [0.212, 7.619, 23.996], [6.944, 4.559, 15.978], [0.563, 2.94, 12.999], [2.786, 4.695, 12.393], [5.061, 8.6, 12.92], [7.407, 2.925, 18.012], [8.592, 7.035, 14.034], [1.044, 5.448, 17.801], [5.428, 1.206, 13.444], [3.356, 5.258, 15.034], [3.359, 10.168, 14.144], [0.84, 3.987, 16.834], [3.418, 6.489, 19.702], [8.803, 5.636, 18.561], [6.978, 0.843, 14.224], [2.883, -0.038, 17.706]]}, "run_times": ["melt and quench of 2 cells with the learned potential PET-MAD, 64 runs (159 atoms): 2,054 to 6,371 s each on 4 vCPUs (AMD EPYC, Intel Xeon).", "r²SCAN relaxation, 125 runs (159 atoms): 105 to 773 s each on 16 vCPUs (AMD EPYC, Intel Xeon).", "HSE06 single point, 4 runs (159 atoms): 440 to 1,208 s each on 16 vCPUs (AMD EPYC, Intel Xeon)."]}